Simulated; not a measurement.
{"material": "amorphous Hf₀.₈Al₀.₂O₁.₉ on Si", "family": "amorphous insulators on silicon, germanium and other cubic channels", "design": {"channel": "Si", "host": "Hf", "guest": "Al", "share": 0.2, "nitrogen": 0}, "what": "one cell of amorphous Hf₀.₈Al₀.₂O₁.₉", "formula": "Al8Hf32O76", "method": "Quenched from the melt with the learned potential PET-MAD, which also gave the vibrations, and relaxed with its cell in r²SCAN (our DFT code). The gap with vibrations is from one snapshot, so its difference from the gap at rest is noisy. A gap is at Γ. It passes over one filled level for every 20 anions, and up to as many empty ones that are spread over fewer than ten atoms. The optical permittivity is from r²SCAN in VASP.", "check_against_measurements": {"summary": "This method failed its check, against internal photoemission from one group on 12 channels and photoemission from seven groups on silicon. Between channels, a change in the insulator's conduction edge over the channel's valence edge was 0.68 eV off (root mean square), where 0.5 was allowed and predicting no change gives 0.70. A change of insulator was 0.69 eV off for electrons, against 0.64, and 0.87 for holes, against 0.92. Without silica, both were about twice as far off as predicting no change. Against internal photoemission, the conduction edges of insulators other than silica lay 0.5 eV too low on silicon, on average, and 0.5 eV too high on germanium. Barriers for holes were 0.7 eV too high on average, and Al₂O₃'s and HfO₂'s on silicon 0.9 to 2.3 eV too high. Nine of the alloy channels weren't compared, SiGe among them. The channel's gap, which the barrier for electrons subtracts, is unchecked, as are the density, the permittivity and the bonds.", "properties": {}}, "caveats": ["By our own rule, a cell is partly crystallised if its cations' strongest Bragg peak is over half a perfect crystal's. Glassy ones have 0.15 to 0.4 of it, and some lie between.", "The hybrid's gaps of these glasses can miss those of real films by about 2 eV either way. Silica's is 9.9 eV against a measured 8.9 (Afanas'ev and Stesmans, 2000)."], "quench_ps": 13.8, "partly_crystallised": false, "density_g_cm3": 7.901, "optical_permittivity_zz": 3.851, "gap_ev": {"r2scan": 4.499, "hse06": 5.578, "dielectric_dependent_pbe0": 6.429, "dielectric_dependent_pbe0_with_vibrations": 6.259}, "cations": {"Al": {"anions_around": 4.5, "median_bond_angstrom": 1.789}, "Hf": {"anions_around": 6.281, "median_bond_angstrom": 2.099}}, "largest_force_left_ev_angstrom": 0.024, "structure_from_learned_potential": {"lattice_angstrom": [[11.47, 0.0, 0.0], [0.0, 11.47, 0.0], [0.0, 0.0, 11.47]], "sites_fractional": [["O", 0.2892, 0.624, 0.2348], ["O", 0.5153, 0.3453, 0.5425], ["O", 0.3064, 0.5273, 0.4312], ["O", 0.6963, 0.218, 0.5974], ["Hf", 0.4839, 0.9144, 0.4589], ["O", 0.2959, 0.237, 0.6405], ["O", 0.2315, 0.4608, 0.6869], ["Hf", 0.0032, 0.4035, 0.1648], ["Hf", 0.2566, 0.707, 0.3943], ["Hf", 0.1394, 0.6131, 0.6996], ["O", 0.7586, 0.145, 0.363], ["Al", 0.1085, 0.8515, 0.0215], ["Hf", 0.1255, 0.2603, 0.3577], ["O", 0.1311, 0.851, 0.424], ["Hf", 0.0156, 0.9742, 0.5094], ["O", 0.1247, 0.6473, 0.5233], ["Hf", 0.6658, 0.753, 0.3009], ["Hf", 0.8447, 0.0196, 0.9943], ["Hf", 0.6102, 0.3414, 0.7023], ["Hf", 0.7146, 0.7005, 0.8864], ["O", 0.9945, 0.6977, 0.2938], ["O", 0.3523, 0.3878, 0.1053], ["O", 0.0365, 0.1404, 0.982], ["O", 0.2487, 0.7439, 0.7351], ["Hf", 0.9663, 0.7073, 0.4623], ["Hf", 0.2812, 0.071, 0.5852], ["O", 0.3185, 0.2859, 0.3564], ["O", 0.859, 0.3127, 0.1051], ["O", 0.5306, 0.7148, 0.2061], ["O", 0.8595, 0.0311, 0.5702], ["O", 0.7827, 0.5356, 0.8727], ["Al", 0.0579, 0.2891, 0.9372], ["O", 0.7228, 0.3485, 0.3146], ["O", 0.5093, 0.1332, 0.4092], ["O", 0.9524, 0.3947, 0.9062], ["O", 0.2811, 0.1179, 0.0015], ["Hf", 0.7756, 0.3557, 0.9401], ["Hf", 0.9085, 0.731, 0.1474], ["O", 0.4119, 0.7505, 0.464], ["O", 0.2837, 0.0439, 0.7727], ["O", 0.4954, 0.2052, 0.1704], ["O", 0.7478, 0.7334, 0.7218], ["O", 0.9718, 0.9925, 0.3394], ["O", 0.6888, 0.0028, 0.7056], ["O", 0.3768, 0.3642, 0.8868], ["Hf", 0.5632, 0.6337, 0.5579], ["O", 0.6045, 0.3567, 0.8789], ["O", 0.955, 0.8994, 0.0535], ["O", 0.9888, 0.1931, 0.6943], ["O", 0.3655, 0.606, 0.0167], ["O", 0.145, 0.1044, 0.4522], ["O", 0.6505, 0.4129, 0.0829], ["Hf", 0.9776, 0.5866, 0.9337], ["Hf", 0.079, 0.0652, 0.8028], ["O", 0.7884, 0.1806, 0.9003], ["O", 0.4964, 0.439, 0.2821], ["Hf", 0.1089, 0.327, 0.6661], ["O", 0.7079, 0.9252, 0.9527], ["O", 0.4483, 0.9955, 0.6116], ["O", 0.7873, 0.343, 0.743], ["O", 0.1438, 0.5518, 0.8765], ["Al", 0.5402, 0.0305, 0.7299], ["Hf", 0.8181, 0.145, 0.7179], ["O", 0.1279, 0.0001, 0.6442], ["Al", 0.5593, 0.8928, 0.9628], ["O", 0.1438, 0.4176, 0.2696], ["O", 0.4689, 0.9328, 0.0773], ["O", 0.8162, 0.0912, 0.1591], ["O", 0.3239, 0.9841, 0.4372], ["O", 0.1397, 0.1544, 0.2201], ["O", 0.2753, 0.8167, 0.9957], ["O", 0.1607, 0.247, 0.8287], ["O", 0.5073, 0.1828, 0.7436], ["O", 0.9576, 0.2897, 0.3024], ["Hf", 0.6528, 0.4885, 0.2441], ["Hf", 0.3447, 0.4115, 0.554], ["Hf", 0.8419, 0.5278, 0.6881], ["Hf", 0.8024, 0.9837, 0.3092], ["O", 0.1507, 0.9534, 0.1303], ["O", 0.9348, 0.545, 0.1063], ["Al", 0.1517, 0.0981, 0.0812], ["Hf", 0.3538, 0.1945, 0.8423], ["O", 0.4824, 0.1622, 0.9639], ["Al", 0.4133, 0.1776, 0.2989], ["O", 0.913, 0.0157, 0.8172], ["Hf", 0.2986, 0.8706, 0.8366], ["O", 0.6267, 0.6044, 0.4013], ["O", 0.3434, 0.0622, 0.2291], ["O", 0.9966, 0.4508, 0.6612], ["Al", 0.822, 0.2331, 0.2406], ["Hf", 0.38, 0.7456, 0.1267], ["O", 0.5631, 0.7396, 0.9516], ["Hf", 0.3241, 0.4542, 0.2687], ["O", 0.9524, 0.8286, 0.5932], ["O", 0.1269, 0.9172, 0.8803], ["O", 0.8577, 0.5962, 0.5303], ["O", 0.0645, 0.7061, 0.0406], ["O", 0.6043, 0.8112, 0.5597], ["O", 0.8044, 0.8265, 0.4293], ["O", 0.6156, 0.9235, 0.3449], ["Hf", 0.2738, 0.4776, 0.9696], ["O", 0.4776, 0.9334, 0.8354], ["O", 0.1287, 0.3722, 0.0434], ["O", 0.8535, 0.7166, 0.9761], ["Hf", 0.7722, 0.8696, 0.6085], ["Hf", 0.5026, 0.3241, 0.0345], ["Al", 0.4163, 0.0787, 0.0887], ["O", 0.6606, 0.5121, 0.6506], ["O", 0.7806, 0.8488, 0.1974], ["O", 0.4322, 0.5471, 0.6207], ["Hf", 0.6329, 0.2453, 0.4394], ["O", 0.1548, 0.3462, 0.5054], ["O", 0.9711, 0.6412, 0.7633], ["O", 0.294, 0.8307, 0.2646], ["O", 0.7602, 0.6294, 0.2136], ["Hf", 0.1973, 0.9781, 0.3006]]}, "structure_after_r2scan": {"lattice_angstrom": [[11.408, -0.315, 0.511], [-0.315, 11.313, 0.12], [0.511, 0.12, 11.667]], "sites_fractional": [["O", 0.2524, 0.6544, 0.2618], ["O", 0.5414, 0.3489, 0.5468], ["O", 0.3118, 0.5349, 0.4236], ["O", 0.7043, 0.2148, 0.6107], ["Hf", 0.5101, 0.8827, 0.4928], ["O", 0.3001, 0.2628, 0.587], ["O", 0.2452, 0.4625, 0.6555], ["Hf", 0.9904, 0.3806, 0.1434], ["Hf", 0.2738, 0.7355, 0.4105], ["Hf", 0.1497, 0.6048, 0.6955], ["O", 0.7447, 0.1188, 0.38], ["Al", 0.1018, 0.8494, 0.0117], ["Hf", 0.1115, 0.2602, 0.3396], ["O", 0.1189, 0.86, 0.4184], ["Hf", 0.0324, 0.0031, 0.5121], ["O", 0.13, 0.6628, 0.5283], ["Hf", 0.6182, 0.7406, 0.2812], ["Hf", 0.837, 0.0111, 0.0025], ["Hf", 0.6224, 0.3395, 0.7083], ["Hf", 0.713, 0.6973, 0.9027], ["O", 0.9617, 0.7108, 0.3065], ["O", 0.34, 0.372, 0.1045], ["O", 0.0288, 0.1301, 0.971], ["O", 0.2667, 0.7397, 0.7232], ["Hf", 0.9755, 0.7307, 0.4708], ["Hf", 0.3163, 0.0861, 0.5515], ["O", 0.2933, 0.3094, 0.3324], ["O", 0.8279, 0.3024, 0.1151], ["O", 0.5067, 0.7295, 0.1699], ["O", 0.8866, 0.0592, 0.5963], ["O", 0.7932, 0.5312, 0.8793], ["Al", 0.0508, 0.2795, 0.9032], ["O", 0.687, 0.3148, 0.3259], ["O", 0.4487, 0.1553, 0.4144], ["O", 0.9518, 0.394, 0.9307], ["O", 0.2738, 0.1028, 0.9895], ["Hf", 0.7699, 0.3503, 0.9522], ["Hf", 0.893, 0.7167, 0.155], ["O", 0.4569, 0.7403, 0.4098], ["O", 0.3063, 0.0433, 0.7412], ["O", 0.4994, 0.2109, 0.1667], ["O", 0.7662, 0.7434, 0.7461], ["O", 0.9844, 0.0207, 0.3484], ["O", 0.6969, 0.0097, 0.7292], ["O", 0.3815, 0.3674, 0.8829], ["Hf", 0.64, 0.6267, 0.5609], ["O", 0.6105, 0.3527, 0.8817], ["O", 0.9487, 0.8966, 0.0499], ["O", 0.9915, 0.2232, 0.7632], ["O", 0.3199, 0.5858, 0.0738], ["O", 0.1955, 0.0921, 0.4211], ["O", 0.6458, 0.4145, 0.0796], ["Hf", 0.9785, 0.5862, 0.9399], ["Hf", 0.0764, 0.0572, 0.7986], ["O", 0.7829, 0.1716, 0.9158], ["O", 0.4834, 0.4699, 0.2605], ["Hf", 0.1263, 0.3094, 0.6455], ["O", 0.7029, 0.8997, 0.964], ["O", 0.5172, 0.044, 0.5769], ["O", 0.7997, 0.3406, 0.7509], ["O", 0.1525, 0.5454, 0.8742], ["Al", 0.5504, 0.0435, 0.723], ["Hf", 0.8225, 0.1556, 0.7343], ["O", 0.1331, 0.0768, 0.6318], ["Al", 0.5493, 0.8825, 0.9494], ["O", 0.1262, 0.4197, 0.2484], ["O", 0.4543, 0.9325, 0.0623], ["O", 0.8125, 0.076, 0.1698], ["O", 0.3331, 0.9094, 0.5113], ["O", 0.1221, 0.1563, 0.2034], ["O", 0.2709, 0.8095, 0.9801], ["O", 0.1833, 0.2413, 0.8138], ["O", 0.5062, 0.1895, 0.7454], ["O", 0.939, 0.2822, 0.2897], ["Hf", 0.6491, 0.4667, 0.2457], ["Hf", 0.3821, 0.4393, 0.5382], ["Hf", 0.864, 0.5217, 0.7036], ["Hf", 0.8116, 0.9681, 0.3233], ["O", 0.1426, 0.9488, 0.1187], ["O", 0.9291, 0.5335, 0.118], ["Al", 0.1366, 0.0994, 0.0688], ["Hf", 0.3525, 0.1908, 0.8459], ["O", 0.477, 0.1658, 0.9634], ["Al", 0.3917, 0.2004, 0.2855], ["O", 0.9076, 0.0051, 0.8183], ["Hf", 0.303, 0.8701, 0.8202], ["O", 0.6477, 0.5965, 0.394], ["O", 0.327, 0.0783, 0.2187], ["O", 0.022, 0.4514, 0.6639], ["Al", 0.7994, 0.2172, 0.251], ["Hf", 0.3491, 0.76, 0.1277], ["O", 0.545, 0.7288, 0.9298], ["Hf", 0.3052, 0.4837, 0.2484], ["O", 0.9771, 0.8542, 0.611], ["O", 0.1291, 0.9101, 0.8674], ["O", 0.8508, 0.6162, 0.5542], ["O", 0.0593, 0.7023, 0.0446], ["O", 0.6233, 0.8037, 0.5891], ["O", 0.8314, 0.8562, 0.4661], ["O", 0.6235, 0.9098, 0.3592], ["Hf", 0.2647, 0.4619, 0.9722], ["O", 0.4808, 0.9342, 0.823], ["O", 0.1276, 0.3422, 0.0219], ["O", 0.8535, 0.7084, 0.9848], ["Hf", 0.7988, 0.8864, 0.6416], ["Hf", 0.4964, 0.3281, 0.0331], ["Al", 0.4096, 0.0779, 0.0829], ["O", 0.6813, 0.5092, 0.6786], ["O", 0.7746, 0.835, 0.2182], ["O", 0.4775, 0.5686, 0.6005], ["Hf", 0.6127, 0.2054, 0.4668], ["O", 0.0586, 0.2649, 0.5052], ["O", 0.9857, 0.6408, 0.7701], ["O", 0.3007, 0.8581, 0.2707], ["O", 0.7258, 0.6238, 0.1863], ["Hf", 0.1774, 0.9801, 0.282]]}, "run_times": ["r²SCAN and HSE06 on the channel's crystal in our DFT code (8 atoms): 26 s on 16 vCPUs (Intel Xeon).", "melt, quench and vibrations of the glass with PET-MAD, 6 runs (116 atoms): 1,861 to 2,797 s each on 4 vCPUs (AMD EPYC).", "r²SCAN relaxation of the glass in our DFT code, 6 runs (116 atoms): 190 to 754 s each on 16 vCPUs (AMD EPYC, Intel Xeon).", "levels of the glass in our DFT code, once with HSE06 and twice with dielectric-dependent PBE0, 6 runs (116 atoms): 586 to 992 s each on 16 vCPUs (AMD EPYC, Intel Xeon).", "melt and quench of the insulator on the channel with PET-MAD, 10 runs (220 atoms): 647 to 1,498 s each on 16 vCPUs (AMD EPYC, Intel Xeon).", "r²SCAN relaxation of the stack in our DFT code, 10 runs (220 atoms): 122 to 274 s each on 16 vCPUs (AMD EPYC, Intel Xeon)."]}